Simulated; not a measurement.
{"formula": "CrFeB", "space_group": "Ima2", "property": "electric field gradients and quadrupole couplings", "method": {"name": "r²SCAN", "program": "dft", "known_error": "In our tests on 74 crystals, none a known magnet or with a U, 83 quadrupole couplings lay typically 10% from the measured ones, but small ones can be far off, and in four salts with nearly degenerate d orbitals Fe's Mössbauer splittings were mostly 1.6 to 3 times too large."}, "notes": ["The gradients are for atoms at rest. Vzz is the tensor's principal value of largest size. A coupling is the size of eQVzz/h, for the isotope's tabulated quadrupole moment Q (Stone, IAEA, INDC(NDS)-0833, 2021).", "The gradients are those of the magnetic state, whose order, uneven filling of the orbitals or slight distortion can give a site a gradient or an asymmetry that the structure's symmetry forbids. Where it makes a site's atoms differ, the largest is given. An NQR line leaves out the hyperfine field of that order, which would split it.", "The remaining notes are on the crystal's structure and ground state.", "r²SCAN puts the magnetic metals Cr, Fe and Co too low in energy beside many of their compounds, so one that has been made can seem unstable, most of all where that element is among its competing phases.", "r²SCAN can give a metal moments that are too large, or that the real one lacks, and can choose the wrong order."], "caution": "Some of these results are doubtful; see the notes after them.", "structure": {"cell": {"a": 4.206, "b": 5.119, "c": 5.108}, "sites": [["Cr", "4b", 0.25, 0.161, 0], ["Fe", "4b", 0.25, 0.6678, 0.1823], ["B", "4a", 0, 0, 0.3486]], "relaxed_in": "r²SCAN", "starting_structure": "a calculated one from the Open Quantum Materials Database"}, "values": {"sites": {"Cr": {"Vzz_1e21_V_per_m2": 2.01, "asymmetry": 0.44, "isotope": "53Cr", "quadrupole_coupling_size_MHz": 7.28, "highest_NQR_line_MHz": 3.76}, "Fe": {"Vzz_1e21_V_per_m2": -2.54, "asymmetry": 0.17}, "B": {"Vzz_1e21_V_per_m2": 0.92, "asymmetry": 0.15, "Vzz_axis": "towards a neighbouring B", "isotope": "11B", "quadrupole_coupling_size_MHz": 0.901, "highest_NQR_line_MHz": 0.452}}}, "ground_state": {"method": "r²SCAN", "program": "dft", "energy_above_hull_meV_per_atom": 114, "magnetic_order": "antiferromagnetic"}, "notes_on_the_results": {"notes": ["By Löwdin's projections, B's p orbital along the axis of Vzz holds 0.79 electrons, and the two across it 1.00 each on average. These counts move charge from anions to cations, so they compare only between sites with like neighbours, and to about 0.03 electron. In our tests such counts followed large changes of a gradient, but not always those of about 10%.", "At Cr and Fe, a coarser mesh of k-points may change the gradient by up to a quarter, or by 0.04 × 10²¹ V/m² where it is small.", "The remaining notes are on the crystal's structure and ground state.", "Learned potentials relaxed some other structures of this formula and put them higher, and DFT didn't calculate them, so one may still be lower."]}, "run_times": {"this_property": ["r²SCAN single point with electric field gradients, 2 runs (6 atoms, spin-polarised): 1.9 min (15×15×15 k-mesh) and 4.3 min (20×20×20 k-mesh) on 16 vCPUs (AMD EPYC).", "r²SCAN single point (6 atoms, 1,536 k-points, spin-polarised): 56 s on 16 vCPUs (AMD EPYC).", "Together these used 1.9 vCPU-hours."]}}